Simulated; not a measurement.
{"formula": "Li2Cu2ZrSe4", "space_group": "C2/m", "property": "electric field gradients and quadrupole couplings", "method": {"name": "r²SCAN", "program": "dft", "known_error": "In our tests on 74 crystals, 83 quadrupole couplings of various elements lay typically 10% from the measured ones, and within 25% four times in five, though small ones can be far off."}, "notes": ["The gradients are for atoms at rest. Vzz is the tensor's principal value of largest size. A coupling is the size of eQVzz/h, for the isotope's tabulated quadrupole moment Q (Stone, IAEA, INDC(NDS)-0833, 2021). A site's number counts its element's sites in the structure's order.", "The remaining notes are on the crystal's structure and ground state.", "r²SCAN puts Cu's and Ag's filled d levels too high, so such a compound's gap is typically 0.6 to 1.1 eV too narrow, and can close."], "caution": "Some of these results are doubtful; see the notes after them.", "values": {"sites": {"Li": {"Vzz_1e21_V_per_m2": 0.109, "asymmetry": 0.07, "isotope": "7Li", "quadrupole_coupling_size_MHz": 0.105, "highest_NQR_line_MHz": 0.053}, "Cu": {"Vzz_1e21_V_per_m2": 1.06, "asymmetry": 0.16, "Vzz_axis": "along a", "isotope": "63Cu", "quadrupole_coupling_size_MHz": 5.61, "highest_NQR_line_MHz": 2.82}, "Zr": {"Vzz_1e21_V_per_m2": 3.14, "asymmetry": 0.81, "isotope": "91Zr", "quadrupole_coupling_size_MHz": 13.4, "highest_NQR_line_MHz": 3.65}, "Se1": {"Vzz_1e21_V_per_m2": 9.1, "asymmetry": 0.34}, "Se2": {"Vzz_1e21_V_per_m2": -5.17, "asymmetry": 0.94}}}, "structure": {"cell": {"a": 14.251, "b": 3.823, "c": 7.379, "beta": 119.45}, "sites": [["Li", "4i", 0.1514, 0, 0.5278], ["Cu", "4i", 0.3183, 0, 0.0145], ["Zr", "2a", 0, 0, 0], ["Se", "4i", 0.2213, 0, 0.2236], ["Se", "4i", 0.4938, 0, 0.7351]], "relaxed_in": "r²SCAN", "starting_structure": "a calculated one, made by putting other elements into a structure from the Materials Project or the Crystallography Open Database and relaxing it with the learned potential PET-OMat"}, "ground_state": {"method": "r²SCAN", "program": "dft", "energy_above_hull_meV_per_atom": 23, "magnetic_order": "none"}, "notes_on_the_results": {"notes": ["By Löwdin's projections, Cu's d orbitals hold 9.80 electrons, and dxy + dx²−y² − (dxz + dyz)/2 − dz² is +0.02, with z along the axis of Vzz. These counts move charge from anions to cations, so they compare only between sites with like neighbours, and to about 0.03 electron. A positive imbalance makes Vzz more positive, but uneven p orbitals, which aren't counted, often outweigh it.", "Where the asymmetry is near 1, Vzz's sign and axis say little."]}, "run_times": {"this_property": ["r²SCAN single point with electric field gradients, 2 runs (9 atoms): 28 s (1,080 k-points) and 76 s (2,592 k-points) on 16 vCPUs (Intel Xeon).", "r²SCAN single point (9 atoms, 512 k-points): 24 s on 16 vCPUs (Intel Xeon).", "Together these used 34 vCPU-minutes."]}}